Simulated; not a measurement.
{"property": "binding of a point defect to a dislocation", "host": "GaP", "host_structure": "zinc-blende", "dislocation": "perfect 60° dislocation", "burgers_vector": "1/2⟨110⟩, 3.86 Å long", "line": "⟨110⟩", "glide_plane": "{111}", "core": "Ga core", "form": "glide set, with a 5/7 ring and a single period (rings as seen along the line)", "defect": "Si in place of P", "series": ["Substitutes for P, and its vacancy, at the perfect 60° dislocation (Ga core) in GaP, by defect", "Si in place of P at the dislocations of GaP, by dislocation"], "definition": "The defect's energy in the perfect crystal less that at its best place found at the core, each over the same cell without it, so that a positive value means attraction. The defect is defined by the atoms added and removed, and may take any shape. The main value has the Fermi level at the middle of each method's own gap, and on each side the charge that HSE06 makes stable there, among those found. The cores' own bands keep their filling.", "cell": "A periodic cell of 576 atoms, 15.4 Å long along the line, has two straight dislocations of opposite sign. Each lies 19 Å from the nearest other, and the cell was strained to cancel its mean stress, except along the line. They were begun undissociated, and the cell is too small for widely split partials. The two cores are chemically unlike, and can carry opposite charges, which shifts each one's electrostatic potential. One dislocation takes the defect.", "method": "Plane-wave PAW DFT in our DFT code, at 0 K, with no vibrations or spin–orbit coupling. Every run has a cutoff of 330 eV (the middle of its fade, and below the program's default for many elements) and Gaussian smearing of 0.01 eV. r²SCAN relaxed the structures, at its own lattice. The values in HSE06 and a dielectric-dependent r²SCAN hybrid (10.7% exact exchange, which is 1/ε∞ in r²SCAN) are single points on those. Each supercell's energy follows our DFT code's search for lower electronic states, magnetic ones included. The reference is a perfect supercell of 576 atoms with the same length along the line. Forces are under 0.02 eV/Å, at the k-point (¼, ¼, ¼). Charged cells have Kumagai and Oba's correction, with r²SCAN's static permittivity (a mean of 11.4), and the two cells are aligned by the potential at the atoms farthest from the cores. A charge counts only where our own test finds its carriers bound to the defect, and not spread through the cell or along a core. A carrier that only a hybrid's own relaxation would trap is missed.", "search": "At the core the learned potential PET-MAD made 57 relaxations, from unlike sites and from random leaps. At each charge of the main search another learned potential relaxed 37 starts. DFT relaxed 19 structures: the lowest of those and some sites picked for their strain or bonding, and at other charges its own lowest and some with a bond opened. The perfect crystal was searched likewise, with 3 in DFT.", "known_errors": "This kind of calculation missed its small check against measurements. In Si, r²SCAN binds neutral O 44% and neutral B 90% more strongly than measured, and neutral Au 53% more weakly, though measurements average over sites. A weaker check of sites, mostly against images of nitride alloys, passed with 9 of 10: in eight cases in GaN, AlN and diamond (four from one experiment) r²SCAN puts the solute on the observed side of the core, as its size alone would, and in GaN it picks the dislocation that gathers more Al, but not the one that gathers more Mg. Binding energies in other hosts, and the charge levels, are unchecked. In 15 repeats, a cell with 1.8 times the atoms changed r²SCAN's binding by 0.025 eV (3%) on average, and by up to 0.08 eV (20%) for a charged dopant in GaAs. In 5, a longer line changed it by 0.016 eV (1%) on average. In 29 random cases, two searches from different seeds, one twice as wide and neither with exchanges of atoms, gave main values within 0.05 eV in 25. For a vacancy and an interstitial in SiC they differed by 0.6 and 0.7 eV (19 and 66%). In 6 cases the energy at some charge differed by over 0.1 eV, so the other charges and the levels are less sure. On 67 bindings in 14 semiconductors, r²SCAN in VASP differed by 0.024 eV (2%) on average, and at most by 0.18 eV (43%), for Cu in InP. That leaves out five in which VASP ended in another spin state, and those in which it gave no value. In 58 tests of r²SCAN, PBEsol and RPBE on small cells, these settings gave forces within 0.5% of those at 600 eV with the default cores.", "doubts": ["A charged defect's binding here includes the electrostatic potential of a charged line, which depends on the distance to the other core, and in a real crystal on its screening."], "charge": {"at_the_core": -1, "in_the_perfect_crystal": -1}, "binding_energy_eV": {"r²SCAN": 0.74, "HSE06": 0.78, "dielectric-dependent r²SCAN hybrid": 0.76}, "agreement": "All find attraction. They span 0.04 eV, or 5% of their mean size.", "by_charge": {"+3": {"r²SCAN at the core": "leaves holes in a band", "r²SCAN in the perfect crystal": "not calculated"}, "+1": {"r²SCAN at the core": "5 Ga at 2.35–2.78 Å, 0.0 μB, but not stable while the clean core is neutral, so the core itself may hold these carriers", "r²SCAN in the perfect crystal": "leaves holes in a band"}, "0": {"r²SCAN at the core": "5 Ga at 2.34–2.76 Å, 1.0 μB, but not stable while the clean core is neutral, so the core itself may hold these carriers", "r²SCAN in the perfect crystal": "4 Ga at 2.35–2.38 Å, 1.0 μB"}, "−1": {"r²SCAN at the core": "4 Ga at 2.37–2.49 Å, 0.0 μB", "r²SCAN in the perfect crystal": "4 Ga at 2.35 Å, 0.0 μB", "binding_eV": {"r²SCAN": 0.74, "HSE06": 0.78}}}, "charge_levels": {"about": "Transitions between the charges that count, in eV above the perfect crystal's valence edge, so with no shallow, hydrogen-like ones. HSE06 has only the charges that r²SCAN makes stable in or near its gap, at the core or in the crystal. The core's are given only within the window in which the clean core stays neutral, as judged by the clean array's bands and by opening or forming a bond to trap two carriers, with like trials of one. Here it's narrowed by a deeper trap, which separate runs found by relaxing a guest's charged form without the guest.", "r²SCAN": {"crystal's_gap": 1.85, "in_the_perfect_crystal": {"0/−1": 0.08}, "window": [0.22, 1.11], "at_the_core": "none found", "binding_eV_with_the_Fermi_level_at_the_window's_ends": [0.74, 0.74]}, "HSE06": {"crystal's_gap": 2.23, "in_the_perfect_crystal": {"0/−1": 0.14}, "window": [0.28, 1.47], "at_the_core": "none found", "binding_eV_with_the_Fermi_level_at_the_window's_ends": [0.84, 0.78]}}, "by_place": {"about": "r²SCAN's binding at each unlike place that it relaxed, with the charge −1 there and in the perfect crystal.", "columns": ["x from the core's middle (Å)", "y", "the clean site's volume (% over the crystal's)", "nearest atoms", "binding (eV)"], "rows": [[-0.1, -3.1, 15.8, "4 Ga at 2.37–2.49 Å", 0.74], [3.4, -3.3, 4.0, "4 Ga at 2.36–2.44 Å", 0.41], [-2.1, -0.2, 1.7, "4 Ga at 2.29–2.41 Å", 0.35], [2.8, -0.1, 1.3, "4 Ga at 2.32–2.45 Å", 0.33], [8.8, -9.7, 0.2, "4 Ga at 2.35 Å", 0.06, "between the dislocations"], [-0.5, 3.1, -5.8, "4 Ga at 2.31–2.40 Å", -0.08], [2.6, -0.1, 1.3, "5 Ga at 2.34–2.90 Å", -0.45]]}, "structures_in_r²SCAN": {"about": "Of the main states. Atoms are given in Å from the guest, with z along the line, and at the core y normal to {111}. The crystal's nearest neighbours are 2.36 Å apart. A Löwdin charge depends on its basis, and suits only a comparison of the two places.", "clean_core": {"period_ang": 3.86, "in_7.71_ang_of_line": {"rings_of_3_4_5_or_7_atoms": {"5": 2, "7": 6}, "atoms_without_their_four_usual_neighbours": {"Ga bonded to 1 Ga and 2 P": 2, "Ga bonded to 1 Ga and 3 P": 2}}, "shortest_and_longest_bonds_ang": {"Ga–P": [2.28, 2.56], "Ga–Ga": [2.41, 2.41]}, "least_and_greatest_bond_angle_deg": [93, 143]}, "at_the_core": {"ang_from_the_core's_middle": 3.1, "side": "away from the extra half-plane (stretched)", "clean_site's_Voronoi_volume_percent_over_the_crystal's": 15.8, "clean_site's_neighbours": {"Ga": 4}, "electron's_potential_energy_at_the_clean_site_over_the_far_atoms'_eV": -0.42, "nearest_atoms": "4 Ga at 2.37–2.49 Å", "ang_off_its_site": 0.04, "host_atoms_that_moved_over_0.3_bonds": 0, "Lowdin_charge_e": -0.06, "moment_added_to_the_cell_muB": 0.0, "charge_correction_eV": 0.06, "atoms": ["Si 0.00 0.00 0.00", "Ga -1.36 0.61 1.84", "Ga -0.04 -2.45 0.07", "Ga -1.33 0.62 -1.97", "Ga 2.39 0.63 0.29", "P -0.03 -0.03 -3.87", "P -0.02 -0.03 3.87", "P -2.05 2.94 1.54", "P 3.55 -0.23 -1.62", "P 1.09 -3.37 -1.82", "P -3.62 -0.24 1.81", "P 1.09 -3.37 2.03", "P -2.29 -3.40 0.01", "P -3.61 -0.24 -2.07", "P 3.54 -0.22 2.22"]}, "in_the_perfect_crystal": {"nearest_atoms": "4 Ga at 2.35 Å", "ang_off_its_site": 0.0, "host_atoms_that_moved_over_0.3_bonds": 0, "Lowdin_charge_e": -0.08, "moment_added_to_the_cell_muB": 0.0, "charge_correction_eV": 0.06, "atoms": ["Si 0.00 0.00 0.00", "Ga -1.11 0.78 -1.91", "Ga -1.11 0.78 1.91", "Ga 0.00 -2.35 0.00", "Ga 2.21 0.78 0.00", "P -0.01 0.01 3.87", "P -0.01 0.01 -3.87", "P -2.23 -3.17 0.00", "P -3.35 0.01 -1.94", "P 1.11 -3.17 1.93", "P -3.35 0.01 1.94", "P -1.12 3.16 -1.94", "P 1.11 -3.17 -1.93", "P -1.12 3.16 1.94", "P 2.25 3.16 0.00", "P 3.36 0.01 -1.93", "P 3.36 0.01 1.93"]}}, "run_times": ["r²SCAN relaxation of the host alone in the dipole's cell, with a search for lower electronic states, in our DFT code (576 atoms): 45 s on one H100.", "a search of a defect's sites and shapes, with the learned potential PET-MAD, 2 runs (576 atoms): 199 to 202 s each on 16 vCPUs (AMD EPYC, Intel Xeon).", "r²SCAN relaxation of the defect in the dipole's cell, with a search for lower electronic states, in our DFT code, 19 runs (576 atoms): 43 to 487 s each on one H100.", "relaxations with a learned potential, and not DFT, 7 runs (576 atoms): 4 to 9 s each on one shared H100.", "r²SCAN relaxation of the host after the guest has left, in the dipole's cell, with a search for lower electronic states, in our DFT code, 4 runs (576 atoms): 44 to 65 s each on one H100.", "HSE06 single point of the defect in the dipole's cell, with a search for lower electronic states, in our DFT code, 2 runs (576 atoms): 86 to 87 s each on one H100.", "HSE06 single point of the host alone in the dipole's cell, with a search for lower electronic states, in our DFT code (576 atoms): 85 s on one H100.", "r²SCAN relaxation of carriers that the clean core traps, in the dipole's cell, with a search for lower electronic states, in our DFT code, 6 runs (576 atoms): 64 to 160 s each on one H100.", "HSE06 single point of carriers that the clean core traps, in the dipole's cell, with a search for lower electronic states, in our DFT code, 2 runs (576 atoms): 90 to 91 s each on one H100.", "dielectric-dependent r²SCAN hybrid single point of the defect in the dipole's cell, with a search for lower electronic states, in our DFT code (576 atoms): 117 s on one H100.", "dielectric-dependent r²SCAN hybrid single point of the host alone in the dipole's cell, with a search for lower electronic states, in our DFT code (576 atoms): 116 s on one H100.", "r²SCAN relaxation of the host alone in the perfect supercell, with a search for lower electronic states, in our DFT code (576 atoms): 35 s on one H200.", "r²SCAN relaxation of the defect in the perfect supercell, with a search for lower electronic states, in our DFT code, 3 runs (576 atoms): 41 to 90 s each on one H100.", "HSE06 single point of the defect in the perfect supercell, with a search for lower electronic states, in our DFT code, 2 runs (576 atoms): 91 to 128 s each on one H100.", "HSE06 single point of the host alone in the perfect supercell, with a search for lower electronic states, in our DFT code (576 atoms): 79 s on one H200.", "dielectric-dependent r²SCAN hybrid single point of the defect in the perfect supercell, with a search for lower electronic states, in our DFT code (576 atoms): 121 s on one H100.", "dielectric-dependent r²SCAN hybrid single point of the host alone in the perfect supercell, with a search for lower electronic states, in our DFT code (576 atoms): 112 s on one H200."]}